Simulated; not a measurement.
{"formula": "Nb2CrMn", "space_group": "P4/mmm", "property": "optical response and colour of a metal", "method": {"name": "r²SCAN", "program": "dft", "known_error": "In our tests on 21 metals, its reflectance near 633 nm missed the measured one by 4 percentage points in the median, but by 19 to 28 in copper, TiN and AuAl₂, and in an earlier test by 38 in VN."}, "notes": ["The spectrum is that of independent particles, without local fields or spin–orbit coupling. The free electrons' damping isn't calculated, but taken as 0.1 eV. The transitions between bands are smeared by 0.1 eV, and their lifetimes, which would smooth peaks and dips, are left out.", "A reflectance is a flat surface's at normal incidence, and the colour is that of its mirror reflection in daylight. They and ε are means over polarisations. The film is free-standing and has that mean ε, and the sunlight is AM1.5G. The sphere is far smaller than the wavelength, and a value for a range is a mean over photon energy.", "These are the figures of the magnetic order that is given, and can change much with that order. The plasma energy and colour can be far off if the moments are false.", "The lowest plasmon is taken as the first energy at which ε₁ rises through zero with an ε₂ under 2, or under 5 if that zero is sharp. The strongest peak of energy loss can lie far higher. Over 8 eV ε₁ often grazes zero, so the plasmon can be many eV wide, and another zero could have counted. Its energy hasn't been tested against measurement.", "The remaining notes are on the crystal's structure and ground state.", "r²SCAN puts the magnetic metals Cr, Fe and Co too low in energy beside many of their compounds, so one that has been made can seem unstable, most of all where that element is among its competing phases.", "r²SCAN can give a metal moments that are too large, or that the real one lacks, and can choose the wrong order."], "structure": {"cell": {"a": 4.346, "c": 3.074}, "sites": [["Nb", "2e", 0, 0.5, 0.5], ["Cr", "1a", 0, 0, 0], ["Mn", "1c", 0.5, 0.5, 0]], "relaxed_in": "r²SCAN", "starting_structure": "a calculated one from the Alexandria database"}, "values": {"unscreened_plasma_energy_of_free_electrons_eV": 5.92, "polarisation_of_plasmon_and_onset": "none, as they are those of the mean ε", "lowest_plasmon_eV": 11.18, "interband_onset_eV": null, "reflectance_percent": {"450 nm": 61, "550 nm": 61, "633 nm": 59, "650 nm": 59}, "permittivity_at_633_nm": {"ε1": 12, "ε2": 36}, "interband_ε2": {"0.5 eV": 42, "0.75 eV": 33, "1 eV": 23, "1.25 eV": 24, "1.5 eV": 27, "2 eV": 35, "3 eV": 27, "5 eV": 18}, "colour_CIELAB": {"L*": 82, "a*": -2, "b*": 0, "C*": 2}, "sunlight_absorbed_by_an_opaque_piece_percent": 39, "daylight_through_a_10_nm_film_percent": 11, "width_of_hyperbolic_range_eV": 0.0, "absorption_of_a_small_sphere_in_water_um2_per_um3": {"400 to 700 nm": 7.8, "700 to 1350 nm": 4.2}, "mean_interband_ε2_from_800_to_2500_nm": 28}, "ground_state": {"method": "r²SCAN", "program": "dft", "energy_above_hull_meV_per_atom": 103, "magnetic_order": "ferromagnetic"}, "notes_on_the_results": {"notes": ["The mean ε₁ first rises through zero at 1.11 eV, but with an ε₂ of 25 that is too damped to count as a plasmon. The lowest zero that is sharp, or has little loss, is the plasmon at 11.18 eV.", "Up to 8 eV, the mean ε₂ of the transitions between bands has a local peak of 37 at 2.2 eV. It is already over 1 at 0.3 eV, the lowest energy that is looked at, so no onset is given. A clear window, in which it stays under 1 just above the plasmon, is looked for only where the plasmon lies under 5 eV.", "The absorption of a small sphere of it in water has no strong, clear peak between 0.5 and 5 eV, but rises to 26 μm² per μm³ by 5 eV. The sphere's plasmon needs ε₁ near −3.5 and a small ε₂.", "From 2.39 eV to 2.54 eV, ε₁ is negative for one polarisation and positive for another. But to count as hyperbolic it has to be larger in size than ε₂ in both, and no such range is 0.05 eV wide. Within that stretch it comes nearest at 2.44 eV, where ε is 1.5 + 36i across c and −1.4 + 35i along c."]}, "run_times": {"this_property": ["r²SCAN single point with independent-particle optics (4 atoms, 3,584 k-points, 896-point k-mesh for the optics, 69 bands, k·p interpolation between the k-points, spin-polarised): 2.4 min on 4 vCPUs (Intel Xeon)."]}}